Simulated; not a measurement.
{"material": "amorphous Zr₇₅Al₁₈Ta₇ oxide", "family": "amorphous high-κ oxides", "design": {"base": "Zr", "second": "Ta", "second_percent": 7, "third": "Al", "third_percent": 18, "fourth": null, "fourth_percent": 0, "nitrogen": 0}, "nominal_atomic_percent": {"Al": 6.11, "O": 66.04, "Ta": 2.38, "Zr": 25.47}, "method": "One cell of this glass, which learned potentials quenched from the melt and DFT then relaxed. One cell's values scatter about the glass's. Springs kept the hot anions from pairing. So fast a quench leaves more disorder than a real glass has, and the composition may really crystallise or unmix. VASP then calculated the cells in r²SCAN+rVV10 at one k-point, without spin. A cell counts as relaxed if no force is over 0.15 eV/Å. A learned potential proposes how the ions follow a strain or a field, and directions in which it slides are pinned. That can leave one cell's modulus a fifth too high. The moduli are Voigt's averages, an upper bound. Neighbours are counted within 1.32 times the cation's usual distance to its three nearest anions, and their means are over the cations. The mean bond length averages each kind of bond's median. The formation energy is from the elements' crystals and molecules, whose runs had their own cutoff and k-meshes, with no correction. The electrons' responses are plain r²SCAN's. The spectrum is of independent electrons on a finer mesh, with the empty bands raised by HSE06's shift. Tauc's line is fitted where α is 30,000 to 200,000 per cm, and no gap is given where it ends well below the cells' lowest transitions. The index is at 633 nm, from ε∞ in a finite field, with that spectrum's dispersion.", "check_against_measurements": {"summary": "Against measurements on dense films and bulk glasses of oxides and oxynitrides, this method's mean error, and its root-mean-square error in a change, were: density 1% low and 5% (45 cases); Young's modulus 18% low and 21% (29 cases); index 1% high and 3% (34 cases); dielectric constant κ 3% low and 37% (76 cases); Tauc gap 13% low and 23% (31 cases, and 1 with no value). Over amorphous materials of all sorts, they were 1% high and 2% for 50 bond lengths, and 1% high and 13% for 53 coordination numbers. No formation energy or thermal conductivity was compared.", "properties": {"density": {"bar": "met", "least_change_taken_as_resolved": "12%"}, "Young's modulus": {"bar": "missed, with an error in a change of 21% (23% among films), against a bar of 11% and 64% for predicting no change", "least_change_taken_as_resolved": "26%"}, "refractive index": {"bar": "missed, with an error in a change of 4.1% among films, against a bar of 3.5% and 19% for predicting no change", "least_change_taken_as_resolved": "7%"}, "dielectric constant κ": {"bar": "missed, with an error in a change of 37% (45% among films), against a bar of 15% and 90% for predicting no change", "least_change_taken_as_resolved": "57%"}, "Tauc gap": {"bar": "missed, with an error in a change of 23%, against a bar of 9% and 39% for predicting no change", "least_change_taken_as_resolved": "26%"}, "mean bond length": {"bar": "missed, with an error in a change of 2.7% among films, against a bar of 2% and 22% for predicting no change", "least_change_taken_as_resolved": "4%"}, "mean coordination number": {"bar": "missed, with an error in a change of 13% (15% among films), against a bar of 10% and 69% for predicting no change", "least_change_taken_as_resolved": "17%"}}}, "known_limit": "In the comparison with measurements, five of nine films with much La or Zr had a calculated κ of 1.6 to 1.8 times the measured one, though two of LaLuO₃ had a third too little. So a rise in κ that comes from adding either may not be real.", "atoms_in_the_cell": {"Al": 5, "O": 65, "Ta": 3, "Zr": 25}, "density_g_per_cm3": 5.686, "youngs_modulus_gpa": 140.767, "mean_coordination": 6.485, "mean_bond_length_angstrom": 2.104, "formation_energy_ev_per_atom": -3.53, "bulk_modulus_gpa": 136.341, "shear_modulus_gpa": 53.003, "failures": [], "structure_from_the_learned_potential": {"cubic_cell_side_angstrom": 10.683, "positions_angstrom": {"Al": [[5.11, 4.94, 1.805], [2.236, 8.338, 8.697], [9.748, 3.5, 0.359], [5.435, 0.27, 0.334], [8.595, 2.018, 8.465]], "O": [[4.839, 10.068, 5.818], [5.211, 8.886, 3.701], [9.044, 4.841, 10.09], [6.962, 4.518, 6.732], [8.938, 9.761, 2.401], [2.198, 3.675, 5.823], [9.375, 5.908, 7.518], [3.769, 4.636, 7.615], [1.585, 9.711, 9.845], [1.189, 1.534, 7.105], [1.453, 6.842, 5.584], [4.616, 9.45, 0.903], [10.041, 5.135, 5.074], [5.806, 6.168, 2.96], [5.04, 1.207, 3.67], [2.485, 9.254, 4.894], [6.108, 10.386, 9.446], [4.116, 3.615, 9.708], [9.052, 0.306, 8.508], [4.802, 6.892, 5.665], [9.077, 2.585, 6.792], [5.388, 3.166, 5.636], [6.596, 1.197, 6.997], [0.51, 4.164, 1.174], [3.981, 1.219, 0.339], [2.892, 9.843, 7.639], [7.131, 2.747, 9.044], [1.695, 2.081, 9.724], [0.708, 8.725, 1.962], [2.778, 7.53, 10.377], [7.228, 6.824, 5.549], [7.997, 1.339, 4.054], [2.79, 1.098, 4.947], [4.111, 1.847, 7.781], [0.486, 0.88, 1.176], [5.254, 3.609, 3.009], [0.758, 7.402, 8.192], [9.759, 2.281, 9.806], [6.546, 4.19, 1.008], [7.64, 3.995, 4.099], [7.314, 7.96, 1.207], [1.948, 5.102, 9.789], [3.425, 4.806, 1.248], [6.155, 8.617, 7.508], [0.81, 6.038, 2.955], [6.678, 1.02, 1.249], [0.308, 0.27, 4.564], [7.833, 7.273, 9.49], [8.654, 8.342, 7.331], [3.394, 7.108, 7.982], [5.999, 5.45, 8.884], [8.888, 3.171, 1.842], [10.154, 8.256, 4.467], [2.617, 2.592, 2.618], [0.655, 4.195, 7.801], [7.501, 9.445, 5.113], [0.101, 6.848, 0.169], [9.454, 9.424, 10.39], [5.265, 6.382, 0.485], [2.689, 10.514, 2.596], [0.104, 2.924, 3.909], [3.877, 4.999, 4.509], [0.286, 9.466, 6.75], [2.976, 7.59, 2.278], [8.847, 6.098, 1.889]], "Ta": [[1.662, 10.553, 6.277], [4.01, 10.421, 4.014], [6.032, 8.437, 5.609]], "Zr": [[0.029, 5.722, 9.113], [2.493, 9.239, 0.956], [7.952, 9.308, 8.91], [0.102, 3.525, 5.927], [3.744, 2.943, 4.369], [7.434, 6.371, 7.609], [2.904, 2.81, 0.499], [1.723, 6.011, 1.123], [9.476, 8.165, 1.303], [2.378, 3.058, 8.079], [7.46, 5.878, 0.31], [9.849, 4.689, 3.083], [0.063, 0.441, 9.944], [9.095, 10.168, 4.215], [6.001, 5.161, 4.755], [1.396, 7.877, 3.764], [5.482, 7.901, 1.885], [5.636, 3.444, 8.055], [7.401, 2.453, 5.594], [5.037, 0.087, 7.706], [3.103, 5.893, 6.177], [7.01, 2.544, 2.37], [3.958, 5.827, 9.501], [1.092, 1.341, 3.019], [10.264, 7.491, 6.428]]}}, "structure_relaxed_by_dft": {"cubic_cell_side_angstrom": 10.53, "positions_angstrom": {"Al": [[4.712, 5.066, 1.926], [2.507, 8.291, 8.65], [9.64, 3.283, 0.194], [5.431, 0.154, 0.433], [8.152, 1.864, 8.373]], "O": [[5.341, 10.046, 5.752], [5.633, 8.757, 3.688], [9.234, 4.704, 9.82], [6.653, 4.473, 6.621], [9.646, 0.249, 2.469], [1.748, 3.078, 5.782], [9.201, 5.513, 7.065], [3.556, 4.735, 7.483], [1.741, 9.641, 9.538], [0.983, 0.782, 7.457], [1.131, 6.598, 5.218], [4.719, 9.247, 1.224], [9.482, 5.418, 4.679], [5.67, 6.121, 3.06], [5.017, 1.15, 3.328], [2.828, 8.666, 5.154], [5.967, 10.107, 9.368], [3.855, 3.497, 9.534], [8.711, 0.122, 8.256], [4.981, 6.866, 5.721], [8.889, 2.619, 6.752], [5.171, 2.919, 5.596], [6.563, 1.521, 7.372], [0.407, 3.399, 1.36], [3.834, 0.945, 0.357], [3.113, 9.648, 7.484], [7.092, 3.133, 9.172], [1.439, 2.328, 9.522], [1.022, 8.473, 1.627], [2.889, 7.623, 10.371], [7.416, 6.666, 5.452], [7.758, 0.991, 4.327], [3.163, 0.791, 5.214], [3.968, 1.775, 7.723], [1.255, 0.795, 0.91], [4.804, 3.746, 3.18], [1.339, 7.292, 7.722], [9.377, 1.945, 9.712], [5.829, 3.951, 1.011], [7.303, 3.776, 3.982], [7.514, 8.692, 0.927], [1.781, 5.34, 9.657], [3.146, 4.741, 1.146], [6.458, 8.322, 7.476], [0.252, 6.126, 2.448], [6.673, 1.075, 1.146], [0.663, 0.676, 4.583], [7.659, 6.849, 9.532], [9.031, 7.783, 7.697], [3.818, 7.181, 8.081], [5.85, 5.274, 8.858], [8.31, 3.47, 1.419], [9.769, 8.239, 3.574], [2.484, 2.373, 2.738], [0.681, 4.329, 7.638], [8.094, 8.992, 5.389], [10.449, 6.917, 10.504], [9.618, 9.374, 10.277], [5.235, 6.338, 0.582], [2.673, 9.869, 2.959], [10.083, 3.09, 3.909], [3.523, 4.963, 4.914], [0.216, 9.109, 5.782], [2.893, 6.943, 2.632], [8.122, 6.211, 1.707]], "Ta": [[1.71, 10.266, 6.082], [4.239, 10.17, 3.996], [6.324, 8.314, 5.548]], "Zr": [[10.52, 6.033, 8.688], [2.592, 9.629, 0.87], [7.935, 8.996, 9.164], [10.258, 3.925, 5.888], [3.381, 2.878, 4.499], [7.291, 6.246, 7.583], [2.656, 2.648, 0.563], [1.681, 6.312, 1.004], [9.478, 7.992, 1.396], [2.275, 3.103, 7.883], [7.284, 5.016, 10.523], [9.36, 4.756, 2.823], [0.16, 0.402, 9.401], [9.363, 10.218, 4.322], [5.635, 5.034, 4.786], [1.539, 7.907, 3.632], [6.002, 7.746, 1.809], [5.435, 3.353, 7.976], [7.22, 2.388, 5.539], [4.934, 0.056, 7.669], [2.971, 6.458, 6.265], [6.512, 2.579, 2.325], [3.875, 5.71, 9.499], [0.528, 1.672, 2.702], [9.57, 7.292, 5.706]]}}, "run_times": ["melt and quench on the learned potential PET-MAD-S 1.6 (with VASP's single points, to correct its pressure), 6 runs (97 to 103 atoms): 3,567 to 8,578 s each on 4 vCPUs (AMD EPYC, Intel Xeon).", "r²SCAN+rVV10 relaxation in VASP, 6 runs (97 to 103 atoms): 283 to 1,704 s each on 16 vCPUs (AMD EPYC, Intel Xeon).", "r²SCAN response to a field in VASP, 4 runs (97 to 103 atoms): 700 to 1,760 s each on 16 vCPUs (AMD EPYC, Intel Xeon).", "r²SCAN+rVV10 force constants in VASP, 4 runs (97 to 103 atoms): 369 to 607 s each on 16 vCPUs (AMD EPYC).", "r²SCAN+rVV10 elastic constants in VASP, 6 runs (97 to 103 atoms): 564 to 1,498 s each on 16 vCPUs (AMD EPYC, Intel Xeon).", "HSE06 levels in VASP, 4 runs (97 to 103 atoms): 158 to 327 s each on 16 vCPUs (AMD EPYC, Intel Xeon).", "r²SCAN optical spectrum in VASP, 4 runs (97 to 103 atoms): 699 to 1,056 s each on 16 vCPUs (AMD EPYC, Intel Xeon)."]}